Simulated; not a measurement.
{"formula": "Ta2MnFe3", "space_group": "R-3m", "property": "electric field gradients and quadrupole couplings", "method": {"name": "r²SCAN", "program": "dft", "known_error": "In our tests on 74 crystals, none a known magnet or with a U, 83 quadrupole couplings lay typically 10% from the measured ones, but small ones can be far off, and in four salts with nearly degenerate d orbitals Fe's Mössbauer splittings were mostly 1.6 to 3 times too large."}, "notes": ["The gradients are for atoms at rest. Vzz is the tensor's principal value of largest size. A coupling is the size of eQVzz/h, for the isotope's tabulated quadrupole moment Q (Stone, IAEA, INDC(NDS)-0833, 2021).", "Spin–orbit coupling is left out, which can move the gradients at and beside Ta. In our tests it moved some heavy elements' by next to nothing, and Bi's in Bi₂Se₃ by over half.", "The gradients are those of the magnetic state, whose order, uneven filling of the orbitals or slight distortion can give a site a gradient or an asymmetry that the structure's symmetry forbids. Where it makes a site's atoms differ, the largest is given. An NQR line leaves out the hyperfine field of that order, which would split it.", "The remaining notes are on the crystal's structure and ground state.", "r²SCAN puts the magnetic metals Cr, Fe and Co too low in energy beside many of their compounds, so one that has been made can seem unstable, most of all where that element is among its competing phases.", "r²SCAN can give a metal moments that are too large, or that the real one lacks, and can choose the wrong order."], "caution": "Some of these results are doubtful; see the notes after them.", "structure": {"cell": {"a": 4.825, "c": 11.995}, "sites": [["Ta", "6c", 0, 0, 0.3754], ["Mn", "3a", 0, 0, 0], ["Fe", "9d", 0.5, 0, 0.5]], "relaxed_in": "r²SCAN", "starting_structure": "a calculated one from the Alexandria database"}, "values": {"sites": {"Ta": {"Vzz_1e21_V_per_m2": -0.93, "asymmetry": 0.0, "isotope": "181Ta", "quadrupole_coupling_size_MHz": 71.4, "highest_NQR_line_MHz": 15.3}, "Mn": {"Vzz_1e21_V_per_m2": -3.71, "asymmetry": 0.0, "Vzz_axis": "along c", "isotope": "55Mn", "quadrupole_coupling_size_MHz": 29.6, "highest_NQR_line_MHz": 8.89}, "Fe": {"Vzz_1e21_V_per_m2": -4.2, "asymmetry": 0.08}}}, "ground_state": {"method": "r²SCAN", "program": "dft", "energy_above_hull_meV_per_atom": 18, "magnetic_order": "ferromagnetic"}, "notes_on_the_results": {"notes": ["By Löwdin's projections, Mn's d orbitals hold 5.85 electrons, and dxy + dx²−y² − (dxz + dyz)/2 − dz² is −0.08, with z along the axis of Vzz. These counts move charge from anions to cations, so they compare only between sites with like neighbours, and to about 0.03 electron. A positive imbalance makes Vzz more positive, but uneven p orbitals, which aren't counted, often outweigh it.", "At Ta and Fe, a coarser mesh of k-points may change the gradient by up to a quarter, or by 0.04 × 10²¹ V/m² where it is small."]}, "run_times": {"this_property": ["r²SCAN single point with electric field gradients, 2 runs (6 atoms, spin-polarised): 29 s (13×13×13 k-mesh) and 57 s (17×17×17 k-mesh) on 16 vCPUs (AMD EPYC).", "r²SCAN single point (6 atoms, 10×10×10 k-mesh, spin-polarised): 58 s on 4 vCPUs (AMD EPYC).", "Together these used 27 vCPU-minutes."]}}